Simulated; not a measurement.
{"series": "Ions by the loss of OMe2 from MBr3(OMe2), in the gas", "what_changes": "the central atom, M", "about": "These values are gathered from the members' own records, and the series may have further members that aren't given here. A pair of members is compared in the methods that have both. The methods disagree on it if two put it in opposite orders, each by more than any stated margin, and it's otherwise too close to tell if one is within that margin. Signs are counted likewise. A percentage is null where the mean size is within the margin. Agreement between methods doesn't show that they're right.", "quantities": [{"quantity": "the threshold at 0 K of dissociative ionisation, in eV", "methods_and_checks": ["A threshold is the least energy that an electron has to bring for the parts at rest, with no barrier or resonance calculated, and a negative one means that the step gives out energy. Single points in PySCF, in a triple-zeta basis with diffuse functions (quadruple zeta for CCSD(T)), on ωB97X-D3(BJ) structures, with a shared spin–orbit shift and, unless the value is vertical, zero-point energy. A member may never have been made. Each ion has the lowest form that any start reached. Other isomers weren't searched for, and may lie lower. The check that follows covers only the members that are marked as within it. On 16 measured thresholds of dissociative ionisation (of halomethanes, three hydrides and three carbonyls), ωB97M-V is off by a mean of 0.25 eV (2.1%), which passes the limit of 3% that was set beforehand, as do its trends."], "members": [{"member": "e⁻ + BBr3(OMe2) → BBr3⁺ + Me2O + 2 e⁻", "ωB97M-V": 10.98, "PBE0-D3(BJ)": 10.73, "r²SCAN-D4": 10.63, "B2GP-PLYP-D3(BJ)": 10.9, "CCSD(T)": 11.09}, {"member": "e⁻ + AlBr3(OMe2) → AlBr3⁺ + Me2O + 2 e⁻", "ωB97M-V": 11.79, "PBE0-D3(BJ)": 11.56, "r²SCAN-D4": 11.54, "B2GP-PLYP-D3(BJ)": 11.78, "CCSD(T)": 11.93}, {"member": "e⁻ + GaBr3(OMe2) → GaBr3⁺ + Me2O + 2 e⁻", "ωB97M-V": 11.36, "PBE0-D3(BJ)": 11.13, "r²SCAN-D4": 11.15, "B2GP-PLYP-D3(BJ)": 11.38, "CCSD(T)": 11.51}, {"member": "e⁻ + InBr3(OMe2) → InBr3⁺ + Me2O + 2 e⁻", "ωB97M-V": 11.16, "PBE0-D3(BJ)": 10.91, "r²SCAN-D4": 10.94, "B2GP-PLYP-D3(BJ)": 11.15, "CCSD(T)": 11.28}], "agreement": {"margin": 0.05, "all methods": {"on_each_member's_sign": {"agree": 4, "disagree": 0}, "on_each_pair's_order": {"agree": 6, "disagree": 0}}, "PBE0-D3(BJ) against ωB97M-V": {"on_each_member's_sign": {"agree": 4, "disagree": 0}, "on_each_pair's_order": {"agree": 6, "disagree": 0}, "mean_difference": -0.24, "mean_absolute_difference_as_percent_of_the_mean_size": 2.1, "mean_absolute_difference_in_changes_between_members_as_percent_of_their_mean_size": 3.0}, "r²SCAN-D4 against ωB97M-V": {"on_each_member's_sign": {"agree": 4, "disagree": 0}, "on_each_pair's_order": {"agree": 6, "disagree": 0}, "mean_difference": -0.257, "mean_absolute_difference_as_percent_of_the_mean_size": 2.3, "mean_absolute_difference_in_changes_between_members_as_percent_of_their_mean_size": 17.1}, "B2GP-PLYP-D3(BJ) against ωB97M-V": {"on_each_member's_sign": {"agree": 4, "disagree": 0}, "on_each_pair's_order": {"agree": 6, "disagree": 0}, "mean_difference": -0.02, "mean_absolute_difference_as_percent_of_the_mean_size": 0.3, "mean_absolute_difference_in_changes_between_members_as_percent_of_their_mean_size": 11.4}, "CCSD(T) against ωB97M-V": {"on_each_member's_sign": {"agree": 4, "disagree": 0}, "on_each_pair's_order": {"agree": 6, "disagree": 0}, "mean_difference": 0.13, "mean_absolute_difference_as_percent_of_the_mean_size": 1.1, "mean_absolute_difference_in_changes_between_members_as_percent_of_their_mean_size": 5.3}}}, {"quantity": "the threshold at 0 K of dissociative attachment, with the electron on what remains, in eV", "methods_and_checks": ["A threshold is the least energy that an electron has to bring for the parts at rest, with no barrier or resonance calculated, and a negative one means that the step gives out energy. Single points in PySCF, in a triple-zeta basis with diffuse functions (quadruple zeta for CCSD(T)), on ωB97X-D3(BJ) structures, with a shared spin–orbit shift and, unless the value is vertical, zero-point energy. A member may never have been made. Each ion has the lowest form that any start reached. Other isomers weren't searched for, and may lie lower. Thresholds of attachment aren't checked against measurements."], "members": [{"member": "e⁻ + BBr3(OMe2) → BBr3⁻ + Me2O", "ωB97M-V": -0.18, "PBE0-D3(BJ)": -0.43, "r²SCAN-D4": -0.55, "B2GP-PLYP-D3(BJ)": -0.28, "CCSD(T)": -0.28}, {"member": "e⁻ + AlBr3(OMe2) → AlBr3⁻ + Me2O", "ωB97M-V": -0.08, "PBE0-D3(BJ)": -0.33, "r²SCAN-D4": -0.34, "B2GP-PLYP-D3(BJ)": -0.12, "CCSD(T)": -0.14}, {"member": "e⁻ + GaBr3(OMe2) → GaBr3⁻ + Me2O", "ωB97M-V": -1.05, "PBE0-D3(BJ)": -1.14, "r²SCAN-D4": -1.18, "B2GP-PLYP-D3(BJ)": -0.94, "CCSD(T)": -0.94}, {"member": "e⁻ + InBr3(OMe2) → InBr3⁻ + Me2O", "ωB97M-V": -1.46, "PBE0-D3(BJ)": -1.56, "r²SCAN-D4": -1.6, "B2GP-PLYP-D3(BJ)": -1.41, "CCSD(T)": -1.41}], "agreement": {"margin": 0.05, "all methods": {"on_each_member's_sign": {"agree": 4, "disagree": 0}, "on_each_pair's_order": {"agree": 6, "disagree": 0}}, "PBE0-D3(BJ) against ωB97M-V": {"on_each_member's_sign": {"agree": 4, "disagree": 0}, "on_each_pair's_order": {"agree": 6, "disagree": 0}, "mean_difference": -0.172, "mean_absolute_difference_as_percent_of_the_mean_size": 24.9, "mean_absolute_difference_in_changes_between_members_as_percent_of_their_mean_size": 12.6}, "r²SCAN-D4 against ωB97M-V": {"on_each_member's_sign": {"agree": 4, "disagree": 0}, "on_each_pair's_order": {"agree": 6, "disagree": 0}, "mean_difference": -0.225, "mean_absolute_difference_as_percent_of_the_mean_size": 32.5, "mean_absolute_difference_in_changes_between_members_as_percent_of_their_mean_size": 16.8}, "B2GP-PLYP-D3(BJ) against ωB97M-V": {"on_each_member's_sign": {"agree": 4, "disagree": 0}, "on_each_pair's_order": {"agree": 6, "disagree": 0}, "mean_difference": 0.005, "mean_absolute_difference_as_percent_of_the_mean_size": 10.8, "mean_absolute_difference_in_changes_between_members_as_percent_of_their_mean_size": 14.4}, "CCSD(T) against ωB97M-V": {"on_each_member's_sign": {"agree": 4, "disagree": 0}, "on_each_pair's_order": {"agree": 6, "disagree": 0}, "mean_difference": 0.0, "mean_absolute_difference_as_percent_of_the_mean_size": 11.6, "mean_absolute_difference_in_changes_between_members_as_percent_of_their_mean_size": 14.8}}}]}